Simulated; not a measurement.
{"formula": "TlSeO4", "space_group": "R32", "property": "orbital make-up of the electronic states", "method": {"name": "r²SCAN, with Löwdin's projections of the states", "program": "our DFT code", "known_error": "In our tests on 61 crystals, our DFT code and VASP agreed within 0.05 eV on a centre and 1 point on a share nine times in ten, but another choice of orbitals often changes a share by 10 to 60% of itself, and typically moves a centre by 0.1 eV, or by 0.3 for an early metal's d and 0.7 for a metal's p."}, "notes": ["Our DFT code projects the states on free atoms' orbitals, made orthogonal by Löwdin's method, and our own script averages over energy, so counts and shares are approximate.", "A shell's centre is the mean energy of the middle 80% of its filled states, over all its element's atoms, and its marks are the means around their 10% and 90% points. Its count includes its share of the bonds, so a formally empty shell has one too.", "What a shell has below the lowest energy that is counted, as in the 2s bands of N, O and F, is left out, so its count can be short.", "Energies are from the valence-band top, and states are counted down to −12 eV, or −17 for Tl 6s. A shell may have gaps between its marks, so its centre is a mean and needn't be a level. Weight in a distant band can pull a mark far out, and the centre too.", "The shares of the highest filled and the lowest empty state are means over any states that are degenerate with them. Those within 0.3 eV can differ, since a flatter band nearby can outweigh that state.", "The rest of the states lies in shells that aren't named, such as most elements' outer s, or in no orbital, as between the atoms.", "These states are calculated without spin–orbit coupling, which would split Se 4p and Tl 6p.", "The remaining notes are on the crystal's structure and ground state.", "The gap in r²SCAN is typically 20 to 30% too narrow, by our tests."], "caution": "The crystal's structure or ground state is in some doubt; see the notes after the results.", "structure": {"cell": {"a": 5.048, "c": 26.439}, "sites": [["Tl", "3a", 0, 0, 0], ["Tl", "3b", 0, 0, 0.5], ["Se", "6c", 0, 0, 0.2424], ["O", "6c", 0, 0, 0.3037], ["O", "18f", 0.0036, 0.6917, 0.2214]], "relaxed_in": "r²SCAN", "starting_structure": "a calculated one, made by putting other elements into a structure from the Materials Project or the Crystallography Open Database and relaxing it with the learned potential PET-OMat"}, "values": {"filled_shells": {"Tl 6s": {"electrons_per_atom": 1.4, "centre_eV": -2.82, "lower_mark_eV": -7.2, "upper_mark_eV": -0.1}, "Tl 6p": {"electrons_per_atom": 0.6, "centre_eV": -3.65, "lower_mark_eV": -7.9, "upper_mark_eV": -1.5}, "Se 4p": {"electrons_per_atom": 1.4, "centre_eV": -5.43, "lower_mark_eV": -7.0, "upper_mark_eV": -3.7}, "O 2p": {"electrons_per_atom": 4.8, "centre_eV": -2.45, "lower_mark_eV": -6.5, "upper_mark_eV": -0.7}}, "shares_within_0.3_eV_of_the_valence_band_top_percent": {"O 2p": 64, "Tl 6s": 33, "the rest": 2}, "shares_within_0.3_eV_of_the_conduction_band_bottom_percent": {"Tl 6s": 39, "O 2p": 37, "Tl 6p": 6, "Se 4p": 1, "the rest": 17}, "shares_of_the_highest_filled_state_percent": {"O 2p": 63, "Tl 6s": 35, "the rest": 1}, "shares_of_the_lowest_empty_state_percent": {"Tl 6s": 37, "O 2p": 34, "Tl 6p": 10, "the rest": 19}}, "ground_state": {"method": "r²SCAN", "program": "our DFT code", "energy_above_hull_meV_per_atom": 20, "magnetic_order": "none"}, "notes_on_the_results": {"notes": ["The remaining notes are on the crystal's structure and ground state.", "The crystal lies 20 meV per atom above another structure of this formula, one built by analogy with a form of KTlSe₂O₈, in space group R-3."]}, "run_times": {"this_property": ["Our DFT code, r²SCAN single point with density of states (12 atoms, 6×6×6 k-mesh, 13×13×13 k-mesh for the density of states): 60 s on 16 vCPUs (Intel Xeon)."]}}